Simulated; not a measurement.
{"formula": "La2Y", "space_group": "P-3m1", "property": "optical response and colour of a metal", "method": {"name": "r²SCAN", "program": "dft", "known_error": "In our tests on 21 metals, its reflectance near 633 nm missed the measured one by 4 percentage points in the median, but by 19 to 28 in copper, TiN and AuAl₂, and in an earlier test by 38 in VN."}, "notes": ["The spectrum is that of independent particles, without local fields or spin–orbit coupling. The free electrons' damping isn't calculated, but taken as 0.1 eV. The transitions between bands are smeared by 0.1 eV, and their lifetimes, which would smooth peaks and dips, are left out.", "A reflectance is a flat surface's at normal incidence, and the colour is that of its mirror reflection in daylight. They and ε are means over polarisations. The film is free-standing and has that mean ε, and the sunlight is AM1.5G. The sphere is far smaller than the wavelength, and a value for a range is a mean over photon energy.", "These are the figures of the magnetic order that is given, and can change much with that order. The plasma energy and colour can be far off if the moments are false. r²SCAN misplaces the f levels of La, so the transitions from or to them are unreliable.", "The lowest plasmon is taken as the first energy at which ε₁ rises through zero with an ε₂ under 2, or under 5 if that zero is sharp. The strongest peak of energy loss can lie far higher. Over 8 eV ε₁ often grazes zero, so the plasmon can be many eV wide, and another zero could have counted. Its energy hasn't been tested against measurement.", "The remaining notes are on the crystal's structure and ground state.", "r²SCAN can give a metal moments that are too large, or that the real one lacks, and can choose the wrong order."], "values": {"unscreened_plasma_energy_of_free_electrons_eV": 3.31, "least_unscreened_plasma_energy_over_polarisations_eV": 3.07, "polarisation_of_plasmon_and_onset": "across c", "lowest_plasmon_eV": 10.47, "interband_onset_eV": null, "reflectance_percent": {"450 nm": 66, "550 nm": 64, "633 nm": 65, "650 nm": 65}, "permittivity_at_633_nm": {"ε1": -9.6, "ε2": 24}, "interband_ε2": {"0.5 eV": 52, "0.75 eV": 45, "1 eV": 37, "1.25 eV": 35, "1.5 eV": 30, "2 eV": 23, "3 eV": 8.9, "5 eV": 3.1}, "plasmonic_quality_−ε1/ε2_at_633_nm": 0.4, "colour_CIELAB": {"L*": 84, "a*": 0, "b*": -1, "C*": 1}, "sunlight_absorbed_by_an_opaque_piece_percent": 36, "daylight_through_a_10_nm_film_percent": 20, "width_of_hyperbolic_range_eV": 0.0, "absorption_of_a_small_sphere_in_water_um2_per_um3": {"400 to 700 nm": 16, "700 to 1350 nm": 4.4}, "mean_interband_ε2_from_800_to_2500_nm": 39}, "structure": {"cell": {"a": 3.752, "c": 9.085}, "sites": [["La", "2d", "1/3", "2/3", 0.331], ["Y", "1a", 0, 0, 0]], "relaxed_in": "r²SCAN", "starting_structure": "a calculated one from the Alexandria database"}, "ground_state": {"method": "r²SCAN", "program": "dft", "energy_above_hull_meV_per_atom": 19, "magnetic_order": "ferromagnetic"}, "notes_on_the_results": {"notes": ["The free electrons' plasma energy is 3.31 eV (3.4 across c and 3.1 along c). The plasmon is given for light polarised across c, where the crystal conducts best. That polarisation's ε₁ first rises through zero at 0.96 eV, but with an ε₂ of 38 that is too damped to count as a plasmon. The lowest zero that is sharp, or has little loss, is the plasmon at 10.47 eV.", "Up to 8 eV, the mean ε₂ of the transitions between bands has a local peak of 2.2 at 7.2 eV. For light polarised across c, the ε₂ of the transitions between bands is already over 1 at 0.3 eV, the lowest energy that is looked at, so no onset is given. A clear window, in which it stays under 1 just above the plasmon, is looked for only where the plasmon lies under 5 eV.", "At 633 nm, depending on the polarisation, it reflects 63% across c and 68% along c, a contrast of 4 points by the unrounded values.", "The absorption of a small sphere of it in water has no strong, clear peak between 0.5 and 5 eV, but rises to 166 μm² per μm³ by 5 eV. The sphere's plasmon needs ε₁ near −3.5 and a small ε₂.", "From 0.82 eV to 0.95 eV, ε₁ is negative for one polarisation and positive for another, and that is the widest of several such stretches. But to count as hyperbolic it has to be larger in size than ε₂ in both, and no such range is 0.05 eV wide. Within that stretch it comes nearest at 0.84 eV, where ε is −1.1 + 42i across c and 1.4 + 42i along c."]}, "run_times": {"this_property": ["r²SCAN single point with independent-particle optics (3 atoms, 1,944 k-points, 77 bands, k·p interpolation between the k-points, spin-polarised): 3.8 min on 4 vCPUs (Intel Xeon)."]}}